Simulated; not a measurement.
{"formula": "C6H3N5", "space_group": "P2_1/c", "property": "relaxed structure and formation energy", "method": {"name": "r²SCAN+rVV10", "program": "dft", "known_error": "On molecular and organic crystals with hydrogen in our tests, none with a Hubbard U, it put 14 formation energies 0.1 eV per atom below their measured enthalpies, and made volumes 5% too small, on average. Its competing phases and elements may have used any of our builds. Put on one zero, their energies agreed within 0.13 meV per atom in nine of ten, but about one magnetic run in fifty ended in another state."}, "notes": ["The hull is built from a list of measured and predicted phases of these elements, in the same method. Most of those were relaxed by a learned potential and then loosely by DFT, which in a few left the potential's cell as it was.", "The formation energy leaves out zero-point energy, which matters with so much hydrogen.", "The cohesive energy is relative to free atoms, and not to free molecules.", "An organic compound can lie far above the hull and still keep, since its bonds change only over high barriers.", "The groups are judged by their atoms' distances, and leave out bonds to metals.", "A label such as C1 counts that element's sites, in the structure's order.", "The formation energy is relative to graphite, H₂ molecules and N₂ molecules.", "Our list of phases has no other structure of this formula, so none was compared.", "In a crystal of molecules, the gap in r²SCAN+rVV10 was typically 35 to 45% narrower than by G₀W₀ in our tests."], "structure": {"cell": {"a": 8.706, "b": 10.154, "c": 6.988, "beta": 99.51}, "sites": [["C", "4e", 0.0808, 0.0138, 0.2405], ["C", "4e", 0.0805, 0.539, 0.2705], ["C", "4e", 0.1492, 0.6007, 0.8205], ["C", "4e", 0.1764, 0.1061, 0.165], ["C", "4e", 0.3096, 0.6236, 0.8278], ["C", "4e", 0.4011, 0.5334, 0.7548], ["H", "4e", 0.0771, 0.6727, 0.878], ["H", "4e", 0.3619, 0.7138, 0.8895], ["H", "4e", 0.4751, 0.0419, 0.7459], ["N", "4e", 0.149, 0.2219, 0.0774], ["N", "4e", 0.2128, 0.5582, 0.2818], ["N", "4e", 0.2872, 0.2378, 0.5379], ["N", "4e", 0.3307, 0.0778, 0.1755], ["N", "4e", 0.398, 0.1787, 0.0935]], "relaxed_in": "r²SCAN+rVV10", "before_relaxation": {"source": "a measured one from the Crystallography Open Database", "space_group": "P2_1/c", "cell": {"a": 8.739, "b": 10.227, "c": 7.217, "beta": 98.66}, "sites": [["C", "4e", 0.0811, 0.0167, 0.2379], ["C", "4e", 0.0825, 0.5417, 0.2721], ["C", "4e", 0.1492, 0.5934, 0.818], ["C", "4e", 0.1746, 0.1088, 0.1597], ["C", "4e", 0.3104, 0.6153, 0.8242], ["C", "4e", 0.4, 0.5272, 0.7504], ["H", "4e", 0.0882, 0.6564, 0.8704], ["H", "4e", 0.3559, 0.6926, 0.8809], ["H", "4e", 0.492, 0.0408, 0.7453], ["N", "4e", 0.1446, 0.223, 0.071], ["N", "4e", 0.2135, 0.5609, 0.2827], ["N", "4e", 0.283, 0.2362, 0.5291], ["N", "4e", 0.3283, 0.0824, 0.1691], ["N", "4e", 0.3949, 0.1823, 0.0849]]}}, "values": {"formation_energy_eV_per_atom": 0.25, "energy_above_hull_meV_per_atom": 381, "cohesive_energy_eV_per_atom": 5.27, "band_gap_eV": 3.1, "gap_is_direct": false, "least_direct_gap_eV": 3.16, "density_g_per_cm3": 1.58, "volume_Å3_per_atom": 10.88, "magnetic_order": "none", "covalent_groups_of_non_metals_per_formula_unit": {"C6H3N5": 1}, "dimensions_of_bonding": 0, "is_polar": false, "nearest_neighbours_Å": {"C–H": 1.08, "C–N": 1.16, "N–N": 1.3, "C–C": 1.37}, "neighbours": {"C1": "3 C (1 at 1.38, 1 at 1.41 and 1 at 1.42 Å)", "C2": "1 N at 1.16 Å and 1 C at 1.42 Å (N–C–C 179°)", "C3 and C5": "1 H at 1.08 Å and 2 C at 1.37 to 1.41 Å (C–C–C 121°)", "C4": "2 N at 1.33 and 1.36 Å and 1 C at 1.41 Å", "C6": "1 H at 1.08 Å, 1 N at 1.36 Å and 1 C at 1.37 Å (N–C–C 117°)", "H1, H2 and H3": "1 C at 1.08 Å", "N1": "1 C at 1.33 Å and 1 N at 1.34 Å (C–N–N 105°)", "N2": "1 C at 1.16 Å", "N3 and N5": "2 N at 1.30 to 1.35 Å (106 to 113° apart)", "N4": "1 N at 1.35 Å and 2 C at 1.36 Å"}, "lowest_mixture_of_other_formulas": [{"formula": "C3H6N6", "space_group": "P2_1/c", "share_of_atoms": 0.536, "formation_energy_eV_per_atom": -0.23}, {"formula": "C", "share_of_atoms": 0.321}, {"formula": "N2", "space_group": "P4_2/mnm", "share_of_atoms": 0.143, "formation_energy_eV_per_atom": -0.047, "structure_is_from": "the Materials Project"}], "energy_above_that_mixture_meV_per_atom": 381}, "measured": ["The calculation began from the structure of COD 4029247 (doi:10.1021/jo500231m).", "Measured: volume 11.39 Å³/atom (100 K, diffraction)."], "notes_on_the_results": {"notes": ["DFT reaches this structure both by itself and after a learned potential has taken the relaxation's first steps. No distortion of lower symmetry was looked for, except any that an order of spins or orbitals brings, so the crystal may be unstable against one.", "The strongest bonds, judged by their lengths, form separate C₆H₃N₅ groups, and the shortest contact between those is H–N at 2.31 Å. Between atoms other than H it is C–N at 2.95 Å.", "The relaxed crystal is itself among the listed phases, and the Materials Project or the COD lists a sample in its space group.", "No moments survive from a start with parallel spins.", "The band gap is indirect, from a point near k = (0.24, 0, 0.2) to Γ. At their nearest, the two edges' k-points lie 0.27 Å⁻¹ apart. The least direct gap lies at a point near k = (0.13, 0.01, 0.02). Here k is in the reciprocal axes of the conventional cell."]}, "run_times": {"relaxation_and_ground_state": ["The learned potential PET-MAD, first guess at the structure, which DFT may not use (56 atoms): 28 s on 4 vCPUs (AMD EPYC).", "r²SCAN+rVV10 single point, 2 runs (56 atoms, 16 k-points, spin-polarised): 9 to 21 s each on 16 vCPUs.", "r²SCAN+rVV10 relaxation, 5 runs (56 atoms): from 9 s (20 k-points, 2 steps) to 38 s (16 k-points, 16 steps) on 16 vCPUs, summing to 1.7 min.", "r²SCAN+rVV10 single point with band energies, 3 runs (56 atoms, 20 k-points): from 9 s (bands at 25 k-points) to 26 s (bands at 70 k-points) on 16 vCPUs (AMD EPYC), summing to 50 s.", "Together these used 50 vCPU-minutes."]}}